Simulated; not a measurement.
{"film": "amorphous In–Ga–Zn oxide (In:Ga:Zn = 2:1:1)", "atoms_in_a_cell": {"In": 36, "Ga": 18, "Zn": 18, "O": 99}, "method": "Plane-wave PAW calculations in our DFT code, on periodic amorphous cells of about 72 metal atoms, which a learned potential quenched and r²SCAN relaxed. The other methods are single points there, and the nuclei are at rest. DD-PBE0 has 1/ε∞ of exact exchange, and HISS is a double range-separated hybrid. DD-RSH-CAM has Thomas and Fermi's range here, counting the d shells, which isn't fitted to ε(q) as the published method's is. In the gaps that share is 0.267 and that range 1.28 Å⁻¹, while for ε∞ DD-PBE0's share is 1.11 over r²SCAN's ε∞ of the cell. The structures are from the one k-point (¼, ¼, ¼), and the levels and masses from a 2×2×2 mesh that includes Γ. Permittivities are by perturbation theory, with the field on a shifted 2×2×2 mesh. The middle of the smooth cutoff is at 540 eV, or 510 in the hybrids and 570 in TASK, and the ageing's trials were at 330.", "film's_making": "The film is modelled by 8 cubic, periodic and stoichiometric cells of 171 atoms, with no surface and no hydrogen of their own. A learned potential cooled each from a melt, at 10 K/ps from 1,900 to 700 K, at no pressure. r²SCAN relaxed the cells to zero pressure, though a cube keeps a shear stress of about 1 GPa, and aged them: it put a vacancy (neutral, and +2) or a proton at each O, or a hydride beside each metal atom, relaxed, undid that and relaxed again, and kept any form that was over 0.04 eV lower with no O–O or metal–metal bond. A wider search can still find lower ones. A sputtered or ALD film isn't made so, and its structure may differ.", "definitions": "The gap is from the highest filled level to the lowest empty one. The former is a localised tail state, so it isn't a Tauc gap. An edge's zero is the electrostatic potential within 0.5 Å of the O nuclei, less the free atom's, as a mean. It depends on the PAW datasets, so only changes between films in one method mean anything. Those aren't band offsets, since the zero moves with O's neighbours, as a core level does. The mass is the mean of three at the conduction band's minimum, with no carriers. The ions' part is harmonic and at fixed strain, and one soft mode can raise it greatly, so a film's is its cells' median. A metal atom is bonded to each O within 2.65 Å for In, 2.4 for Ga and 2.5 for Zn. The number of atoms that a state is spread over is the inverse of the sum of their shares' squares. Bragg strength is the mean of the three largest |⟨exp(ik·r)⟩|², and crystal-like atoms are counted by Steinhardt's q₆, each for the more ordered of the cations and the anions. A cell that passed 0.35 or 25% was dropped.", "known_errors": "In one cell of InGaZnO₄, Γ alone gave gaps within 0.05 eV (1.1%) of this mesh's in r²SCAN, TASK, HSE06, PBE0, DD-RSH-CAM and G₀W₀, and finer meshes raised r²SCAN's ε∞ by 0.4%. G₀W₀'s gap there, at Γ, was 21% wider from HSE06 than from r²SCAN. Before any ageing, eight cells of InGaZnO₄ that were three times as large had mean gaps at Γ 11 ± 4% narrower in r²SCAN and 7 ± 2% in HSE06 than eight of this size (with standard errors). So the gap isn't converged in size, probably since a larger cell holds a deeper tail state. In r²SCAN those cells were 1.3 ± 0.8% denser, and their mean bonds 0.1 to 0.2% longer. For ten cells drawn at random across the films, r²SCAN in VASP (at 600 eV, with its own PAW datasets) gave gaps at Γ 1.2 to 2.7% narrower than our DFT code's, and pressures of 0.8 to 1.1 GPa, which our DFT code's stiffnesses turn into 0.8 to 1.2% more volume. With harder datasets, at 750 eV and Γ alone, one of them had −0.6 GPa.", "lab_check": "Against measured films, r²SCAN's densities of InGaZnO₄, In₂O₃ and Ga₂O₃ were 2.3% off and the peaks of six bond lengths 0.9% (root mean squares), within our bars of 5 and 2%. Ten measured gaps, of eight compositions from In:Ga:Zn 1:0:1 to Ga₂O₃, were compared with the nearest of ours. On average HSE06's were 21% too narrow, which misses our bar of 15%, r²SCAN's 56%, TASK's 25% and those of G₀W₀ on r²SCAN 6%, while HISS's were 8% too wide, DD-PBE0's 9% and DD-RSH-CAM's 34%. A measured gap is an extrapolated onset, which leaves out the tail states that set these. HSE06's changes with composition were off by 18% of the measured changes (0.14 eV), within our bar of 50%. With no bar set, for InGaZnO₄ and Ga₂O₃ the root of DD-PBE0's ε∞ was 3 to 5% under the refractive index at 620 to 980 nm, and that ε∞ with the ions' part was 1 and 10% over the static permittivity. The masses and edges weren't checked.", "network_in_r²SCAN": {"percent_of_atoms_by_their_number_of_bonds": {"In": {"4": 4, "5": 44, "6": 51, "7": 1}, "Ga": {"4": 69, "5": 28, "6": 3}, "Zn": {"3": 3, "4": 76, "5": 18, "6": 2}, "O": {"2": 0, "3": 46, "4": 54, "5": 1}}, "bonds'_quartiles_Å": {"In–O": [2.104, 2.156, 2.224], "Ga–O": [1.839, 1.872, 1.917], "Zn–O": [1.94, 1.99, 2.056]}, "percent_of_linked_polyhedra_that_share": {"a corner": 77, "an edge": 22, "a face": 0}, "radius_of_a_cell's_widest_void_to_the_nuclei_Å": 2.6, "Bragg_strength": 0.16, "percent_of_crystal-like_atoms": 5, "mean_Bader_charges_e": {"In": 1.94, "Ga": 1.94, "Zn": 1.31, "O": -1.3}}, "edge_states_in_HSE06": {"highest_filled": {"atoms_that_it_is_spread_over": 11, "percent_on": {"In": 3, "Ga": 1, "Zn": 9, "O": 88}}, "lowest_empty": {"atoms_that_it_is_spread_over": 152, "percent_on": {"In": 30, "Ga": 8, "Zn": 10, "O": 51}}}, "warnings_on_these_values": ["permittivities: soft_polar_mode (in 8 of 8 cells)"], "values": {"gap, in eV": {"mean": {"r²SCAN": 1.25, "TASK": 2.2, "HSE06": 2.33, "HISS": 3.26, "DD-PBE0": 3.19, "DD-RSH-CAM": 3.97, "G₀W₀ on r²SCAN": 2.69}, "standard_deviation_over_cells": {"r²SCAN": 0.11, "TASK": 0.13, "HSE06": 0.11, "HISS": 0.12, "DD-PBE0": 0.11, "DD-RSH-CAM": 0.12, "G₀W₀ on r²SCAN": 0.11}}, "valence edge against a reference at the O atoms, in eV": {"mean": {"r²SCAN": -10.24, "TASK": -10.75, "HSE06": -11.04, "HISS": -12.08, "DD-PBE0": -11.58, "DD-RSH-CAM": -12.39}, "standard_deviation_over_cells": {"r²SCAN": 0.12, "TASK": 0.14, "HSE06": 0.12, "HISS": 0.13, "DD-PBE0": 0.13, "DD-RSH-CAM": 0.13}}, "conduction edge against a reference at the O atoms, in eV": {"mean": {"r²SCAN": -8.98, "TASK": -8.55, "HSE06": -8.71, "HISS": -8.82, "DD-PBE0": -8.39, "DD-RSH-CAM": -8.42}, "standard_deviation_over_cells": {"r²SCAN": 0.02, "TASK": 0.03, "HSE06": 0.02, "HISS": 0.03, "DD-PBE0": 0.03, "DD-RSH-CAM": 0.03}}, "electron's effective mass, in m₀": {"mean": {"r²SCAN": 0.222, "TASK": 0.277, "HSE06": 0.247}, "standard_deviation_over_cells": {"r²SCAN": 0.003, "TASK": 0.006, "HSE06": 0.005}}, "optical permittivity ε∞": {"mean": {"r²SCAN": 4.17, "DD-PBE0": 3.75}, "standard_deviation_over_cells": {"r²SCAN": 0.06, "DD-PBE0": 0.06}}, "ions' part of the static permittivity": {"median": {"r²SCAN": 10.0}, "standard_deviation_over_cells": {"r²SCAN": 4.0}}, "density, in g/cm³": {"mean": {"r²SCAN": 6.1}, "standard_deviation_over_cells": {"r²SCAN": 0.11}}, "mean In–O bond, in Å": {"mean": {"r²SCAN": 2.18}, "standard_deviation_over_cells": {"r²SCAN": 0.011}}, "mean Ga–O bond, in Å": {"mean": {"r²SCAN": 1.893}, "standard_deviation_over_cells": {"r²SCAN": 0.017}}, "mean Zn–O bond, in Å": {"mean": {"r²SCAN": 2.011}, "standard_deviation_over_cells": {"r²SCAN": 0.013}}, "mean number of bonds of In": {"mean": {"r²SCAN": 5.49}, "standard_deviation_over_cells": {"r²SCAN": 0.16}}, "mean number of bonds of Ga": {"mean": {"r²SCAN": 4.33}, "standard_deviation_over_cells": {"r²SCAN": 0.15}}, "mean number of bonds of Zn": {"mean": {"r²SCAN": 4.19}, "standard_deviation_over_cells": {"r²SCAN": 0.1}}, "mean number of bonds of O": {"mean": {"r²SCAN": 3.54}, "standard_deviation_over_cells": {"r²SCAN": 0.09}}}, "ageing_in_r²SCAN": {"trials": 3529, "of_which_lowered_the_cell": 15, "lower_forms_taken": 11, "each_cell's_fall_in_energy_eV": [0.18, 1.04, 0.0, 0.0, 0.0, 0.38, 0.0, 0.32], "like_trials_afterwards_at_random_sites": 192, "falls_of_over_0.04_eV_in_those": []}, "note_on_the_runs": "A run of the ageing, or of its test, holds dozens to hundreds of relaxations, of which only the longest gives the steps and atoms below. A figure in a warning there is one run's.", "run_times": ["anneals by molecular dynamics, and relaxations with a learned potential, and not DFT, 7 runs (171 atoms): 123 to 1,201 s each on one shared H100.", "r²SCAN relaxation of the atoms and the volume, in our DFT code, 14 runs (171 atoms): 9 to 17 s each on one H200.", "r²SCAN relaxations that age the cell, in our DFT code, 16 runs (170 to 172 atoms): 94 to 1,221 s each on one H200.", "permittivities by perturbation theory, in r²SCAN and then DD-PBE0, in our DFT code, 8 runs (171 atoms): 179 to 199 s each on one H200.", "single points in r²SCAN, TASK, HSE06, HISS, DD-PBE0, DD-RSH-CAM, with the search for lower states, in our DFT code, 8 runs (171 atoms): 197 to 386 s each on one H200.", "G₀W₀ on r²SCAN, in our DFT code, 8 runs (171 atoms): 37 to 49 s each on one H200.", "effective masses by perturbation theory, in r²SCAN, TASK and HSE06, in our DFT code, 8 runs (171 atoms): 22 to 31 s each on one H200.", "r²SCAN relaxations that test the cell's ageing, in our DFT code, 8 runs (170 to 172 atoms): 100 to 133 s each on one H200."]}